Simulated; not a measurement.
{"formula": "InCrBr2Cl", "space_group": "P4/mmm", "property": "band gap", "method": {"name": "HSE06, without phonons or spin–orbit coupling", "program": "dft", "known_error": "In our tests HSE06 and r²SCAN disagreed on which magnets are half-metals, as on Co₂MnSi and Co₂FeSi, and we have no test of one spin's gap against measurement."}, "notes": ["HSE06 exaggerates a metal's splitting of the spins, and can make a half-metal of one that really has no such gap, or no moments.", "The calculation keeps the crystal's symmetry, so it could miss a gap that needs orbitals or charges to order, or atoms to pair.", "The remaining notes are on the crystal's structure and ground state.", "r²SCAN+U+rVV10 can choose the wrong magnetic order, or give one to a crystal that really has none."], "caution": "The crystal's structure or ground state is in some doubt; see the notes after the results.", "values": {"band_gap_eV": 0.0, "gap_of_one_spin_eV": 3.42, "sizes_of_the_largest_moments_within_atomic_spheres_μB": {"Cr": 3.52}}, "structure": {"cell": {"a": 5.255, "c": 4.826}, "sites": [["In", "1a", 0, 0, 0], ["Cr", "1d", 0.5, 0.5, 0.5], ["Br", "2e", 0, 0.5, 0.5], ["Cl", "1c", 0.5, 0.5, 0]], "relaxed_in": "r²SCAN+U+rVV10 (U = 1 eV on Cr)", "starting_structure": "a calculated one from the Alexandria database"}, "ground_state": {"method": "r²SCAN+U+rVV10", "program": "dft", "energy_above_hull_meV_per_atom": 52, "band_gap_eV": 0.0, "magnetic_order": "ferromagnetic"}, "notes_on_the_results": {"notes": ["It is a half-metal in HSE06: the minority spin has a gap of 3.42 eV, with the Fermi level about 1.9 eV above the gap's lower edge.", "In r²SCAN+U+rVV10 it is a half-metal too.", "The remaining notes are on the crystal's structure and ground state.", "The Cr ions lie on a symmetry axis and, by a rough count from the net moment, may have their d level partly filled, and no run started from a Jahn–Teller distortion that alternates from ion to ion. So r²SCAN+U+rVV10 could have missed a gap that needs such a distortion, or an order of the orbitals or charges.", "The crystal comes out as a metal with its U, which suits insulators: a U favours moments, and an order of charges or orbitals that would open a gap can be missed."]}, "run_times": {"this_property": ["HSE06 single point with band energies, 2 runs (5 atoms, 108 k-points, bands at 4 k-points, spin-polarised): 28 to 29 s each on 16 vCPUs (Intel Xeon).", "PBEsol+U single point, 6 runs (5 atoms, 3×3×3 k-mesh, spin-polarised): 5 to 7 s each on 4 vCPUs (Intel Xeon), summing to 33 s.", "PBEsol+U search for the lowest filling of the orbitals (5 atoms, 3×3×3 k-mesh, spin-polarised, light settings): 3 s on 4 vCPUs (Intel Xeon).", "Together these used 18 vCPU-minutes."]}}